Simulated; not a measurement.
{"formula": "BaCu4Ga4", "space_group": "I4/m", "property": "Bader charges", "method": {"name": "r²SCAN, with Bader's analysis of the density", "program": "our DFT code", "known_error": "In our tests on over 100 crystals, our DFT code's and VASP's mean charges of an element differed by 0.01 e in the median, and by about 0.3 e at most, in perchlorates, where our DFT code's match a calculation with all the electrons."}, "notes": ["A Bader charge is not an oxidation state: in a salt it's usually smaller, and in an alloy it also counts how the atoms share the space.", "Our own script averages the atoms' charges, and gives any maximum of the density on a bond between two like atoms of a non-metal or metalloid to those atoms.", "Electrons between the atoms, as in an electride, count as an atom's unless the density has a maximum there."], "values": {"mean_charges_e": {"Ba": 1.3, "Cu": -0.35, "Ga": 0.03}, "mean_basin_volumes_Å3": {"Ba": 27.9, "Cu": 17.1, "Ga": 16.7}}, "structure": {"cell": {"a": 8.519, "c": 4.491}, "sites": [["Ba", "2a", 0, 0, 0], ["Cu", "8h", 0.2031, 0.3243, 0], ["Ga", "8h", 0.1196, 0.6019, 0]], "relaxed_in": "r²SCAN", "starting_structure": "a calculated one from the Alexandria database"}, "ground_state": {"method": "r²SCAN", "program": "our DFT code", "energy_above_hull_meV_per_atom": 79, "magnetic_order": "none"}, "run_times": {"this_property": ["Our DFT code, r²SCAN single point with Bader charges (9 atoms, 648 k-points): 48 s on 4 vCPUs (Intel Xeon)."]}}